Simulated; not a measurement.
{"formula": "KBe2B3O7", "space_group": "C2/c", "property": "lattice thermal conductivity", "of": {"temperature_K": 300}, "method": {"name": "the phonons' Boltzmann equation with three-phonon, four-phonon and isotope scattering, and wave-like tunnelling between branches, on forces from r²SCAN", "program": "The DFT code, and phono3py 4.13, with our own scripts for the force constants, the four-phonon rates and the isotopes' scattering", "known_error": "In our test of r²SCAN near 300 K on 44 crystals that are bonded in three dimensions, it lay typically 13% above single crystals' measured values and 50% above polycrystals', and one in ten was off by a factor of 2. Our first tests had four-phonon rates from the quartic constants alone. With this record's method, on r²SCAN's or r²SCAN+rVV10's forces from the DFT code, 68 crystals' conductivities near 300 K lay a median of 12% above their measured values, and missed them by a factor of 1.3 on average. Most of those have no molecular ion."}, "notes": ["The conductivity is a mean over directions, for the perfect lattice as it is at 0 K, whether or not that survives to this temperature.", "The force constants were fitted to the forces in 70 randomly displaced supercells, with Born charges found by perturbation theory with r²SCAN.", "The strongest bonds set the cubic forces' share, which says little of a loosely held atom.", "The carriers' medians are weighted by the heat that each mode carries, and that of the free path needn't be the product of the other two. These medians follow whichever modes still carry the heat, so more scattering can raise them.", "The carriers' speed along a direction is only its part that way, and the figures that name no direction are of the mean.", "Branches are counted from the lowest at each wavevector.", "The phonons' mesh has 210 wavevectors, and a listed mode's share of the heat is that of all its equivalent wavevectors together. The modes nearest Γ also stand for the longer waves that the mesh misses, so their shares, and those of the lowest frequencies, depend on the mesh.", "Tunnelling between branches is in the conductivity, and is left out of the shares of the heat and of the medians.", "An element's sites are numbered in the order in which the structure lists them.", "Wavevectors q are in the reciprocal axes of the conventional cell.", "The remaining notes are on the crystal's structure and ground state.", "The gap in r²SCAN is typically 20 to 30% too narrow, by our tests."], "values": {"conductivity_W_per_m_K": 4.7, "conductivity_by_axis_W_per_m_K": {"a": 5.7, "b": 5.5, "c": 3.1}, "principal_conductivities_W_per_m_K": [2.9, 5.5, 5.8], "isotopically_pure_conductivity_W_per_m_K": 4.8, "conductivity_in_100_nm_grains_W_per_m_K": 3.7, "conductivity_by_axis_within_one_100_nm_grain_W_per_m_K": {"a": 4.8, "b": 4.3, "c": 2.3}, "frequency_below_which_heat_is_carried_in_100_nm_grains_cm-1": {"50%": 101, "90%": 490}, "percent_of_heat_by_the_lowest_three_branches_in_100_nm_grains": 45, "lattice_thermal_diffusivity_mm2_per_s": 2.2, "isochoric_heat_capacity_MJ_per_m3_K": 2.14, "heat_carriers": {"median_free_path_nm": 17, "median_speed_km_per_s": 3.1, "median_lifetime_ps": 5.4, "percent_of_heat_capacity_that_carries_half_the_heat": 1.3}, "heat_carriers_along_the_best_direction": {"median_speed_km_per_s": 2.4, "median_lifetime_ps": 4.3, "percent_of_heat_capacity_that_carries_half_the_heat": 1.2}, "heat_carriers_along_the_worst_direction": {"median_speed_km_per_s": 2.1, "median_lifetime_ps": 7.4, "percent_of_heat_capacity_that_carries_half_the_heat": 0.37}, "frequency_below_which_heat_is_carried_cm-1": {"50%": 85, "90%": 464}, "percent_of_heat_by_frequency_cm-1": {"0 to 100": 60, "100 to 200": 18, "200 to 300": 6, "300 to 400": 4, "400 to 500": 5, "500 to 600": 4, "over 600": 4}, "percent_of_heat_by_branch": {"1": 21, "2": 25, "3": 10, "4": 5, "5": 3, "6": 1, "7 to 78": 35}, "modes_that_carry_the_most_heat": [{"branch": 2, "at": "q = (0, 1/5, 1/7)", "equivalent_wavevectors": 4, "frequency_cm-1": 47, "speed_km_per_s": 4.6, "lifetime_ps": 21, "percent_of_heat": 4.1}, {"branch": 2, "at": "q = (0, 0, 1/7)", "equivalent_wavevectors": 2, "frequency_cm-1": 30, "speed_km_per_s": 3.5, "lifetime_ps": 59, "percent_of_heat": 4.0}, {"branch": 1, "at": "q = (0, 1/5, 0)", "equivalent_wavevectors": 2, "frequency_cm-1": 27, "speed_km_per_s": 3.6, "lifetime_ps": 57, "percent_of_heat": 3.5}, {"branch": 2, "at": "q = (0, 1/5, 0)", "equivalent_wavevectors": 2, "frequency_cm-1": 38, "speed_km_per_s": 4.9, "lifetime_ps": 22, "percent_of_heat": 2.5}, {"branch": 1, "at": "q = (1/3, 1/5, −1/7)", "equivalent_wavevectors": 4, "frequency_cm-1": 40, "speed_km_per_s": 3.1, "lifetime_ps": 19, "percent_of_heat": 2.1}, {"branch": 3, "at": "q = (0, 1/5, 0)", "equivalent_wavevectors": 2, "frequency_cm-1": 66, "speed_km_per_s": 8.6, "lifetime_ps": 5.8, "percent_of_heat": 2.1}, {"branch": 3, "at": "q = (0, 1/5, 1/7)", "equivalent_wavevectors": 4, "frequency_cm-1": 74, "speed_km_per_s": 6.0, "lifetime_ps": 5.7, "percent_of_heat": 2.0}, {"branch": 2, "at": "q = (1/3, 1/5, 0)", "equivalent_wavevectors": 4, "frequency_cm-1": 74, "speed_km_per_s": 4.6, "lifetime_ps": 6.8, "percent_of_heat": 1.6}], "heat_capacity_weighted_anharmonic_linewidth_percent_of_frequency": 1.6, "cubic_forces_at_classical_thermal_displacements_percent_of_harmonic": 13, "four_phonon_percent_of_heat_carrying_phonons_scattering": 15, "tunnelling_percent_of_conductivity": 10}, "structure": {"cell": {"a": 10.395, "b": 8.984, "c": 6.531, "beta": 114.71}, "sites": [["K", "4e", 0, 0.1777, 0.25], ["Be", "8f", 0.1545, 0.2097, 0.843], ["B", "4e", 0, 0.5502, 0.25], ["B", "8f", 0.2485, 0.0193, 0.1836], ["O", "4e", 0, 0.7024, 0.25], ["O", "8f", 0.1142, 0.4661, 0.2643], ["O", "8f", 0.1502, 0.0705, 0.6969], ["O", "8f", 0.2211, 0.1658, 0.1174]], "relaxed_in": "r²SCAN", "starting_structure": "a measured one from the Crystallography Open Database"}, "ground_state": {"method": "r²SCAN", "program": "dft", "energy_above_hull_meV_per_atom": 8, "magnetic_order": "none"}, "notes_on_the_results": {"notes": ["The isotopes' scattering is by Tamura's formula, with each atom's density of modes from our own sum over 12,820 wavevectors, in place of phono3py's widths.", "The four-phonon rates are our own sum of the golden rule. Beside the quartic constants, their amplitude has the cubic ones in second order, which cancel much of the quartic term where stiff bonds swing.", "Resonances, which the three-phonon rates already count, are subtracted from the four-phonon ones, and a rate that then falls below zero is set to zero.", "The direction of the lowest principal value lies 9° from the normal to a and b.", "The conductivity along a may not be converged, since the mesh of phonons has no more wavevectors along a than the coarser one that checks it.", "The conductivity would be 18% higher without four-phonon scattering, and unchanged in the relaxation-time approximation.", "Our own correction for the longest sound waves, which phono3py's mesh samples poorly, gives 13% of the conductivity.", "The grains' walls are taken to scatter every phonon. The conductivity in grains includes 0.47 W/(m K) of tunnelling, which was calculated again with the walls' scattering added to the modes' widths. The values by axis within one grain include tunnelling.", "Tunnelling isn't calculated again for the mean values without four-phonon scattering and with one isotope of each element, but is held at 0.47 W/(m K).", "By the fitted force constants, the lowest optical mode at Γ is 82 cm⁻¹, moving the atoms mostly along c, with 68% of its kinetic energy on O (54% on O2) and 21% on K; and the lowest mode of the waves that double the cell, at q = (0, 0, 1/2), is 68 cm⁻¹, with 55% of its kinetic energy on O (18% on O3 and 16% on O2), 24% on K and 15% on B. A mode can be low because its atoms are heavy, so these shares needn't show which atom is held most loosely.", "A separate calculation of its harmonic spectrum, by frozen waves, found no imaginary mode at its own wavevectors."]}, "run_times": {"this_property": ["Drawing of randomly displaced supercells: 3 s on 4 vCPUs (AMD EPYC).", "r²SCAN single point, 68 runs: from 5 s (78 atoms, 4 k-points) to 20 s (130 atoms, 2×2×2 k-mesh) on 16 vCPUs (AMD EPYC), summing to 10 min.", "r²SCAN single point, 6 runs (104 atoms, 2 k-points): 12 to 17 s each on 4 vCPUs (AMD EPYC), summing to 84 s.", "r²SCAN DFPT permittivity and Born charges with their ground state (26 atoms, 36 k-points, further k-points of its own for the field's response): 14 s on 16 vCPUs (AMD EPYC).", "phono3py and our own script, phonon Boltzmann transport with three-phonon scattering and randomly sampled four-phonon processes, after a fit of force constants to given forces (26 atoms, 210 three-phonon q-points): 16 min on 16 vCPUs (AMD EPYC).", "Together these used 7.1 vCPU-hours."]}}